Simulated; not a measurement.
{"formula": "LiAgNiF4", "space_group": "Imma", "property": "refractive index and optical absorption", "method": {"name": "r²SCAN+U by independent particles, moved to HSE06's gap, without excitons, local fields, phonons or spin–orbit coupling", "program": "dft", "known_error": "We have no test on magnets, and in our tests on 54 other crystals with direct gaps over 1.2 eV, it missed the refractive index measured below the gap by 3% on average."}, "notes": ["In a magnet one shift for all transitions is crude, and those within an ion's own shell, which colour many such crystals, are missing.", "The onsets share the error of HSE06's gap. In our tests on 44 magnetic insulators of 3d metals, HSE06 missed the measured gap, mostly an edge of absorption, by 0.7 eV on average, and was usually too wide.", "The remaining notes are on the crystal's structure and ground state.", "In our tests on five chlorides and bromides, the gap in r²SCAN with a U was up to 1.5 eV too narrow. We have tested no fluoride, whose gap may be several eV too narrow.", "r²SCAN+U can choose the wrong magnetic order, or give one to a crystal that really has none."], "values": {"refractive_index_at_long_wavelengths": 1.56, "electronic_permittivity": 2.43, "refractive_index_at_589_nm": 1.57, "refractive_index_at_589_nm_by_polarisation": {"along a": 1.58, "along b": 1.57, "along c": 1.57}, "birefringence_at_long_wavelengths": 0.008, "birefringence_at_589_nm": 0.009, "abbe_number": 52, "onset_of_direct_absorption_at_1_per_μm_eV": 4.82, "onset_above_band_gap_eV": 0.74, "onset_of_direct_absorption_at_10_per_μm_eV": 5.83, "direct_absorption_at_589_nm_per_μm": 0, "efficiency_of_an_ideal_solar_cell_0.5_μm_thick_by_direct_absorption_percent": 0.0}, "structure": {"cell": {"a": 5.721, "b": 6.335, "c": 9.664}, "sites": [["Li", "4c", 0.25, 0.25, 0.25], ["Ag", "4e", 0, 0.25, 0.6708], ["Ni", "4a", 0, 0, 0], ["F", "8h", 0, 0.0472, 0.2047], ["F", "8i", 0.2245, 0.25, 0.0048]], "relaxed_in": "r²SCAN+U (U = 2.4 eV on Ni)", "starting_structure": "a calculated one from the Alexandria database"}, "ground_state": {"method": "r²SCAN+U", "program": "dft", "energy_above_hull_meV_per_atom": 66, "magnetic_order": "antiferromagnetic"}, "notes_on_the_results": {"notes": ["Every transition is moved up by 1.49 eV, which makes the least direct gap 4.13 eV, as in HSE06. The band gap in HSE06 is 4.07 eV, and without phonons nothing is absorbed between the two.", "The transition across r²SCAN+U's least direct gap is weak: its Kane energy 2|p|²/m is 0.02 eV, as a mean over polarisations (0.05 along a, 0.00 along b and 0.00 along c). That is summed over the 2 transitions within about 0.03 eV of the lowest. No transition at that point up to 3.0 eV higher has a mean Kane energy of 1 eV.", "Direct absorption that is under 1 per μm, but can still matter in a thick piece, begins at the least direct gap of 4.13 eV.", "Some polarisation reaches 1 per μm at 4.38 eV, and at 4.96 eV all of them do, a spread of 0.58 eV. By axis, it is first reached at 4.96 eV along a, 4.38 eV along b and 4.94 eV along c.", "Up to 11 eV, the mean ε₂, smoothed by 0.1 eV, has peaks of 0.60 at 6.2 eV and 2.0 at 9.1 eV."]}, "run_times": {"this_property": ["HSE06 single point with band energies (28 atoms, 24 k-points, bands at 5 k-points, spin-polarised): 41 s on 16 vCPUs (Intel Xeon).", "r²SCAN+U single point with independent-particle optics (28 atoms, 120 k-points, 234 bands, k·p interpolation between the k-points, spin-polarised): 85 s on 16 vCPUs (Intel Xeon).", "r²SCAN+U single point with independent-particle optics (28 atoms, 120 k-points, 1 k-point for the optics, 63 empty bands, spin-polarised): 52 s on 16 vCPUs (Intel Xeon).", "Together these used 47 vCPU-minutes."]}}